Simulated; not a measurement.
{"formula": "BaHgGa2Cl8", "space_group": "R-3", "property": "relaxed structure and formation energy", "method": {"name": "r²SCAN+rVV10", "program": "dft"}, "notes": ["The values with spin–orbit coupling rest on a further run, with no atom moved. All the others leave it out.", "The hull is built from a list of measured and predicted phases of these elements, in the same method. Most of those were relaxed by a learned potential and then loosely by DFT, which in a few left the potential's cell as it was.", "A label such as Cl1 counts that element's sites, in the structure's order.", "The formation energy is relative to bcc Ba, solid Hg, α-Ga and Cl₂ molecules.", "Our list of phases has no other structure of this formula, so none was compared.", "The gap of a halide in r²SCAN+rVV10 is typically 25 to 35% too narrow, by our tests."], "caution": "Some of these results are doubtful; see the notes after them.", "values": {"formation_energy_eV_per_atom": -1.635, "energy_above_hull_meV_per_atom": 74, "cohesive_energy_eV_per_atom": 3.26, "band_gap_eV": 2.91, "gap_is_direct": false, "least_direct_gap_eV": 3.02, "density_g_per_cm3": 3.58, "volume_Å3_per_atom": 29.44, "magnetic_order": "none", "formation_energy_with_spin_orbit_eV_per_atom": -1.627, "band_gap_with_spin_orbit_eV": 2.92, "least_direct_gap_with_spin_orbit_eV": 3.03, "dimensions_of_bonding": 3, "is_polar": false, "nearest_neighbours_Å": {"Ga–Cl": 2.13, "Ba–Cl": 3.1, "Hg–Cl": 3.57}, "neighbours": {"Ba": "6 Cl at 3.10 Å [BaCl₆ octahedron]", "Hg": "12 Cl (6 at 3.57 and 6 at 3.85 Å) [HgCl₁₂ cuboctahedron]", "Ga": "4 Cl (1 at 2.13 and 3 at 2.21 Å) [GaCl₄ tetrahedron, angles 105 to 114°]", "Cl1": "1 Ga at 2.13 Å and 3 Hg at 3.85 Å", "Cl2": "1 Ga at 2.21 Å, 1 Ba at 3.10 Å and 1 Hg at 3.57 Å"}, "lowest_mixture_of_other_formulas": [{"formula": "BaGa2Cl8", "space_group": "P2/c", "share_of_atoms": 0.917, "formation_energy_eV_per_atom": -1.864, "structure_is_by_analogy": true}, {"formula": "Hg", "share_of_atoms": 0.083}], "energy_above_that_mixture_meV_per_atom": 74}, "structure": {"cell": {"a": 6.661, "c": 27.586}, "sites": [["Ba", "3a", 0, 0, 0], ["Hg", "3b", 0, 0, 0.5], ["Ga", "6c", 0, 0, 0.2395], ["Cl", "6c", 0, 0, 0.1625], ["Cl", "18f", 0.0059, 0.3924, 0.9382]], "relaxed_in": "r²SCAN+rVV10", "before_relaxation": {"source": "a calculated one from the Alexandria database", "space_group": "R-3", "cell": {"a": 6.861, "c": 34.075}, "sites": [["Ba", "3a", 0, 0, 0], ["Hg", "3b", 0, 0, 0.5], ["Ga", "6c", 0, 0, 0.2551], ["Cl", "6c", 0, 0, 0.1926], ["Cl", "18f", 0.017, 0.3834, 0.9471]]}}, "notes_on_the_results": {"notes": ["DFT reaches this structure both by itself and after a learned potential has taken the relaxation's first steps. No distortion of lower symmetry was looked for, except any that an order of spins or orbitals brings, so the crystal may be unstable against one.", "The crystal's relaxation moved far from the starting structure.", "Through its 6 Cl, Ba shares corners with 6 Hg and 6 Ga. Through its 12 Cl, Hg shares edges with 6 Hg and 6 Ga, and corners with 6 Ba. Through its 4 Cl, Ga shares edges with 3 Hg, and corners with 3 Ba.", "The crystal's strongest bonds, judged by their lengths, formed layers before its relaxation, and now form a three-dimensional network. A bond that joins them, Hg–Cl, has shortened from 4.48 to 3.57 Å.", "No moments survive from a start with parallel spins.", "The band gap is indirect, from the zone-boundary point k = (0.5, 0, 0.5) to Γ. The least direct gap lies at the zone-boundary point k = (0, 0.5, 1). Here k is in the reciprocal axes of the conventional cell."], "on_the_method": {"known_error": "On compounds with a large volume per atom in our tests, it missed measured formation enthalpies by 0.06 eV per atom and volumes by 1.7% on average. Its competing phases and elements may have used any of our builds. Put on one zero, their energies agreed within 0.13 meV per atom in nine of ten, but about one magnetic run in fifty ended in another state."}}, "run_times": {"relaxation_and_ground_state": ["The learned potential PET-MAD, first guess at the structure, which DFT may not use (12 atoms): 17 s on 4 vCPUs (AMD EPYC).", "r²SCAN+rVV10 single point, 3 runs (12 atoms): from 10 s (25 k-points) to 21 s (32 k-points, spin-polarised) on 4 vCPUs (Intel Xeon), summing to 50 s.", "r²SCAN+rVV10 relaxation, 2 runs (12 atoms): 10 s (196 k-points, 2 steps) and 14 s (32 k-points, 9 steps) on 16 vCPUs (Intel Xeon).", "r²SCAN+rVV10 relaxation, 2 runs (12 atoms): 17 s (25 k-points, 3 steps) and 31 s (16 k-points, 9 steps) on 4 vCPUs (Intel Xeon).", "r²SCAN+rVV10 single point with band energies, 2 runs (12 atoms, 32 k-points): 8 s (bands at 47 k-points) and 10 s (bands at 51 k-points) on 16 vCPUs (Intel Xeon).", "r²SCAN+rVV10+SOC single point with band energies (12 atoms, 25 k-points, bands at 7 k-points): 6 s on 16 vCPUs (Intel Xeon).", "Together these used 20 vCPU-minutes."]}}